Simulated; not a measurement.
{"formula": "Ca2ZnSbAs", "space_group": "P2_1/m", "property": "relaxed structure and formation energy", "method": {"name": "r²SCAN+rVV10", "program": "dft"}, "notes": ["A learned potential took the relaxation's first steps, and DFT finished it. No distortion of lower symmetry was looked for, except any that an order of spins or orbitals brings, so the crystal may be unstable against one.", "The values with spin–orbit coupling rest on a further run, with no atom moved. All the others leave it out.", "The hull is built from a list of measured and predicted phases of these elements, in the same method. Most of those were relaxed by a learned potential and then loosely by DFT, which in a few left the potential's cell as it was.", "A label such as Ca1 counts that element's sites, in the structure's order.", "Our list of phases has no other structure of this formula, so none was compared.", "Without spin–orbit coupling, a narrow gap in r²SCAN+rVV10 of a compound of Sb, Te, Hg or Tl can be too wide as well as too narrow."], "caution": "Some of these results are doubtful; see the notes after them.", "structure": {"cell": {"a": 7.446, "b": 4.3, "c": 8.848, "beta": 106.04}, "sites": [["Ca", "2e", 0.1772, 0.25, 0.3967], ["Ca", "2e", 0.2219, 0.25, 0.9696], ["Zn", "2e", 0.504, 0.25, 0.7301], ["Sb", "2e", 0.706, 0.25, 0.3043], ["As", "2e", 0.8295, 0.25, 0.8222]], "relaxed_in": "r²SCAN+rVV10", "before_relaxation": {"source": "a calculated one from the Alexandria database", "space_group": "P2_1/m", "cell": {"a": 7.589, "b": 4.332, "c": 8.961, "beta": 106.49}, "sites": [["Ca", "2e", 0.1765, 0.25, 0.3963], ["Ca", "2e", 0.2172, 0.25, 0.9686], ["Zn", "2e", 0.5001, 0.25, 0.733], ["Sb", "2e", 0.712, 0.25, 0.3037], ["As", "2e", 0.8265, 0.25, 0.8215]]}}, "values": {"formation_energy_eV_per_atom": -0.992, "energy_above_hull_meV_per_atom": 68, "cohesive_energy_eV_per_atom": 3.39, "band_gap_eV": 0.58, "gap_is_direct": false, "least_direct_gap_eV": 0.96, "density_g_per_cm3": 4.17, "volume_Å3_per_atom": 27.22, "magnetic_order": "none", "formation_energy_with_spin_orbit_eV_per_atom": -0.992, "band_gap_with_spin_orbit_eV": 0.55, "least_direct_gap_with_spin_orbit_eV": 0.93, "dimensions_of_bonding": 3, "is_polar": false, "nearest_neighbours_Å": {"Zn–As": 2.33, "Zn–Sb": 2.63, "Ca–As": 2.85}, "neighbours": {"Ca1": "2 As at 2.88 Å (96° apart), 1 Zn at 3.26 Å and 3 Sb (2 at 3.33 and 1 at 3.38 Å)", "Ca2": "3 As (1 at 2.85 and 2 at 2.92 Å), 1 Zn at 3.37 Å and 2 Sb at 3.39 Å [1 more Sb at 3.98 Å]", "Zn": "1 As at 2.33 Å and 2 Sb at 2.63 Å", "Sb": "2 Zn at 2.63 Å (110° apart) and 5 Ca (2 at 3.33, 1 at 3.38 and 2 at 3.39 Å) [1 more Ca at 3.98 Å]", "As": "1 Zn at 2.33 Å and 5 Ca (1 at 2.85, 2 at 2.88 and 2 at 2.92 Å) [AsZnCa₅ octahedron, angles 84 to 98°]"}, "shortest_distances_of_other_pairs_Å": {"Ca–Ca": 3.88}, "lowest_mixture_of_other_formulas": [{"formula": "Ca2ZnAs2", "space_group": "Cmc2_1", "share_of_atoms": 0.5, "formation_energy_eV_per_atom": -1.164, "structure_is_by_analogy": true}, {"formula": "Ca2ZnSb2", "space_group": "Pnma", "share_of_atoms": 0.5, "formation_energy_eV_per_atom": -0.956, "structure_is_by_analogy": true}], "energy_above_that_mixture_meV_per_atom": 68}, "notes_on_the_results": {"notes": ["With a gap as narrow as this crystal's, r²SCAN+rVV10 can put the wrong valley lowest, as it does in Ge.", "Through its 2 As, Ca1 shares an edge with 1 Ca, and corners with 6 Ca (Ca–As–Ca 96 to 172°). Through its 3 As, Ca2 shares edges with 3 Ca, and corners with 6 Ca (Ca–As–Ca 95 to 172°). That count leaves out Zn and Sb.", "The formation energy is relative to fcc Ca, hcp Zn, rhombohedral Sb and grey As.", "No moments survive from a start with parallel spins.", "The band gap is indirect, from Γ to a point near k = (0.27, 0.49, −0.06). The least direct gap lies at Γ. Here k is in the reciprocal axes of the conventional cell."], "on_the_method": {"known_error": "On compounds with a large volume per atom in our tests, it missed measured formation enthalpies by 0.06 eV per atom and volumes by 1.7% on average. Its competing phases and elements may have used any of our builds. Put on one zero, their energies agreed within 0.13 meV per atom in nine of ten, but about one magnetic run in fifty ended in another state."}}, "run_times": {"relaxation_and_ground_state": ["The learned potential PET-MAD, first guess at the structure, which DFT may not use (10 atoms): 11 s on 4 vCPUs (Intel Xeon).", "r²SCAN+rVV10 single point, 2 runs (10 atoms): 11 s (48 k-points) and 14 s (36 k-points, spin-polarised) on 4 vCPUs (AMD EPYC).", "r²SCAN+rVV10 single point, 2 runs (10 atoms): 8 s (144 k-points) and 9 s (192 k-points) on 16 vCPUs (AMD EPYC).", "r²SCAN+rVV10 relaxation (10 atoms, 72 k-points, 8 steps): 13 s on 16 vCPUs (AMD EPYC).", "r²SCAN+rVV10 single point with band energies, 2 runs (10 atoms, 96 k-points): 7 s (bands at 32 k-points) and 11 s (bands at 158 k-points) on 16 vCPUs (AMD EPYC).", "r²SCAN+rVV10 single point with band energies (10 atoms, 96 k-points, bands at 17 k-points): 19 s on 4 vCPUs (AMD EPYC).", "r²SCAN+rVV10+SOC single point with band energies (10 atoms, 48 k-points, bands at 15 k-points): 14 s on 16 vCPUs (AMD EPYC).", "Together these used 20 vCPU-minutes."]}}